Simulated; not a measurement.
{"formula": "Ti4WAu3", "space_group": "P4/mmm", "property": "electric field gradients and quadrupole couplings", "method": {"name": "r²SCAN", "program": "dft", "known_error": "These runs use the DFT code's usual PAW data, as the ground state did."}, "notes": ["The gradients are for atoms at rest. Vzz is the tensor's principal value of largest size. A coupling is the size of eQVzz/h, for the isotope's tabulated quadrupole moment Q (Stone, IAEA, INDC(NDS)-0833, 2021). A site's number counts its element's sites in the structure's order.", "Spin–orbit coupling is left out, which can move the gradients at and beside W and Au. In our tests it moved some heavy elements' by next to nothing, and Bi's in Bi₂Se₃ by over half.", "We haven't compared a gradient at W with measurement, so the known error doesn't cover it.", "The gradients are those of the magnetic state, whose order, uneven filling of the orbitals or slight distortion can give a site a gradient or an asymmetry that the structure's symmetry forbids. Where it makes a site's atoms differ, the largest is given. An NQR line leaves out the hyperfine field of that order, which would split it.", "The remaining notes are on the crystal's structure and ground state.", "r²SCAN can give a metal moments that are too large, or that the real one lacks, and can choose the wrong order."], "caution": "Some of these results are doubtful; see the notes after them.", "values": {"sites": {"Ti1": {"Vzz_1e21_V_per_m2": 1.15, "asymmetry": 0.0, "isotope": "49Ti", "quadrupole_coupling_size_MHz": 6.84, "highest_NQR_line_MHz": 1.47}, "Ti2": {"Vzz_1e21_V_per_m2": 1.85, "asymmetry": 0.0, "isotope": "49Ti", "quadrupole_coupling_size_MHz": 11.1, "highest_NQR_line_MHz": 2.37}, "W": {"Vzz_1e21_V_per_m2": 31.3, "asymmetry": 0.0}, "Au1": {"Vzz_1e21_V_per_m2": -3.13, "asymmetry": 0.0, "Vzz_axis": "along c", "isotope": "197Au", "quadrupole_coupling_size_MHz": 41.4, "highest_NQR_line_MHz": 20.7}, "Au2": {"Vzz_1e21_V_per_m2": -16.3, "asymmetry": 0.0, "Vzz_axis": "along c", "isotope": "197Au", "quadrupole_coupling_size_MHz": 216, "highest_NQR_line_MHz": 108}}}, "structure": {"cell": {"a": 3.149, "c": 13.601}, "sites": [["Ti", "2g", 0, 0, 0.1115], ["Ti", "2g", 0, 0, 0.3697], ["W", "1c", 0.5, 0.5, 0], ["Au", "1d", 0.5, 0.5, 0.5], ["Au", "2h", 0.5, 0.5, 0.2369]], "relaxed_in": "r²SCAN", "starting_structure": "a calculated one from the Alexandria database"}, "ground_state": {"method": "r²SCAN", "program": "dft", "energy_above_hull_meV_per_atom": 67, "magnetic_order": "ferromagnetic", "kind_of_order_is_decided_in_this_method": false}, "notes_on_the_results": {"notes": ["By Löwdin's projections in the DFT code, Au1's d orbitals hold 9.60 electrons, and dxy + dx²−y² − (dxz + dyz)/2 − dz² is +0.01, with z along the axis of Vzz; Au2's d orbitals hold 9.58 electrons, and dxy + dx²−y² − (dxz + dyz)/2 − dz² is +0.03, with z along the axis of Vzz. These counts move charge from anions to cations, so they compare only between sites with like neighbours, and to about 0.03 electron. A positive imbalance makes Vzz more positive, but uneven p orbitals, which aren't counted, often outweigh it.", "The gradient at Au1 and Au2 is less sure than the known error says. Those of linear gold(I) were 11 to 38% too small, and those of square-planar gold(III) up to 1.9 mm/s off, most of all where the measured one is near zero.", "At Ti1, Ti2 and W, a coarser mesh of k-points may change the gradient by up to a quarter, or by 0.04 × 10²¹ V/m² where it is small.", "The remaining notes are on the crystal's structure and ground state.", "The magnetic order is undecided, since the lowest states are too close to rank with confidence."]}, "run_times": {"this_property": ["r²SCAN single point with electric field gradients (8 atoms, 2,888 k-points, spin-polarised): 86 s on 16 vCPUs (Intel Xeon).", "r²SCAN single point with electric field gradients on a coarser k-mesh as a check (8 atoms, 1,350 k-points, spin-polarised): 5.3 min on 4 vCPUs (Intel Xeon).", "r²SCAN single point (8 atoms, 676 k-points, spin-polarised): 2.6 min on 4 vCPUs (Intel Xeon).", "Together these used 55 vCPU-minutes."]}}